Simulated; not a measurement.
{"formula": "WC", "space_group": "P-6m2", "property": "the elastic constants, and the bulk, shear and Young's moduli", "method": {"name": "small strains, starting from the crystal as relaxed in RPBE", "program": "our DFT code", "run_in": "RPBE", "as_run": ["Our DFT code strained the relaxed crystal, in RPBE."], "in_general": "The cell is strained slightly along each independent direction, its atoms are relaxed, and the elastic constants are read from the stresses, in the ground state's own method and magnetic order. The moduli are Hill's means for a dense polycrystal at 0 K. They say how a perfect crystal gives at first, and nothing of when it yields or breaks. Our DFT code, VASP or ABINIT gives the forces and stresses, and our own scripts fit the constants to them. Outside our DFT code they also relax the atoms, and they correct VASP's stress for its cutoff."}, "notes": ["Our DFT code strained the relaxed crystal, in RPBE."], "values": {"bulk_modulus_in_GPa": 374, "shear_modulus_in_GPa": 274, "Young's_modulus_in_GPa": 661}, "structure": {"cell": {"a": 2.933, "c": 2.857}, "sites": [["W", "1a", 0, 0, 0], ["C", "1d", "1/3", "2/3", 0.5]], "relaxed_in": "RPBE", "starting_structure": "a measured one from the Crystallography Open Database"}, "notes_on_the_results": {"notes": ["Elastic constants in GPa (atoms relaxed under strains of about 2%, x along a and y in the plane of a and b): C₁₁ = 681, C₁₂ = 222, C₁₃ = 164, C₃₃ = 920, C₄₄ = 292.", "A polycrystal, by Hill's mean: bulk modulus 374 GPa, shear modulus 274 GPa, Young's modulus 661 GPa, Poisson's ratio 0.21."]}, "run_times": {"this_calculation": ["Our DFT code, RPBE relaxation in a fixed cell for the elastic constants, 2 runs (2 atoms, 22,736 k-points, 1 step): 9 to 21 s each on 4 vCPUs (Intel Xeon).", "Our DFT code, RPBE relaxation in a fixed cell for the elastic constants, 2 runs (2 atoms, 22,736 k-points, 3 steps): 37 to 59 s each on 16 vCPUs (Intel Xeon).", "Together these used 28 vCPU-minutes."]}}